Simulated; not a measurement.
{"formula": "CaMg4Zn2", "space_group": "R-3m", "property": "plasma frequency and Fermi velocity", "method": {"name": "r²SCAN", "program": "The DFT code and BoltzTraP2 26.3.1", "known_error": "In our tests on 28 metals, its plasma frequencies missed the measured ones by 13% in the median and were mostly too high, most of all in the magnets Fe and FeSn, at 1.7 and 2.6 times the measured."}, "notes": ["BoltzTraP2 interpolated the bands from 1030 irreducible k-points. The sums over the Fermi surface are at 300 K, without spin–orbit coupling. The plasma frequency is Drude's, unscreened. All electrons are taken to have one mean free path λ, which isn't calculated. Correlations that make electrons heavier are left out."], "caution": "The crystal's structure or ground state is in some doubt; see the notes after the results.", "structure": {"cell": {"a": 4.722, "c": 24.269}, "sites": [["Ca", "3a", 0, 0, 0], ["Mg", "6c", 0, 0, 0.1386], ["Mg", "6c", 0, 0, 0.4218], ["Zn", "6c", 0, 0, 0.2548]], "relaxed_in": "r²SCAN", "starting_structure": "a calculated one from the Alexandria database"}, "values": {"plasma_frequency_eV": 5.51, "rms_fermi_velocity_1e5_m_per_s": 7.32, "resistivity_times_mean_free_path_1e-16_ohm_m2": 12.8, "lowest_plasma_frequency_eV": 4.61, "highest_plasma_frequency_eV": 5.91, "resistivity_times_mean_free_path_along_best_axis_1e-16_ohm_m2": 11.3, "resistivity_times_mean_free_path_along_worst_axis_1e-16_ohm_m2": 17.3}, "ground_state": {"method": "r²SCAN", "program": "dft", "energy_above_hull_meV_per_atom": 50, "magnetic_order": "none"}, "notes_on_the_results": {"notes": ["The plasma frequency is 5.91 eV in the ab plane and 4.61 along c, with a root mean square of 5.51. On their own k-mesh, these sums have 0.48 states per eV and atom at the Fermi level.", "The resistivity times λ is 11.3 × 10⁻¹⁶ Ω m² in the ab plane and 17.3 along c, with a harmonic mean of 12.8.", "The remaining notes are on the crystal's structure and ground state.", "Another structure of this formula, one from Alexandria in space group Cmmm, lies 34 meV per atom below the crystal."]}, "run_times": {"this_property": ["r²SCAN single point with band energies, 2 runs (7 atoms, 338 k-points): 9 s (bands at 58 k-points) and 10 s (bands at 144 k-points) on 4 vCPUs.", "r²SCAN single point with band energies, 5 runs (7 atoms, 338 k-points): from 9 s (bands at 320 k-points) to 12 s (bands at 1,030 k-points) on 16 vCPUs (Intel Xeon), summing to 54 s.", "BoltzTraP2, band interpolation and Boltzmann transport, 4 runs (7 atoms, 6 bands): from 7 s (58 irreducible k-points) to 12 s (1,030 irreducible k-points) on 4 vCPUs (AMD EPYC), summing to 34 s.", "Together these used 18 vCPU-minutes."]}}